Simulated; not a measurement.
{"fragment": "NH2", "formula": "H2N", "covered_by": "NH*, 14 in the cell, or 12.6 a nm²", "face": "Mo(321)", "about": "Part of a network of reactions for the thermal atomic layer deposition of Mo on itself. The slab was cut from the crystal at rev-vdW-DF2's lattice (a = 3.149 Å), and is 8.2 Å thick, with its lowest 45% of atoms held. It has narrow (110) terraces, between close-packed steps. In rev-vdW-DF2's tests of this slab with Cl, CO and an adatom, a finer k-mesh than the energies' moved an energy of adsorption by up to 0.02 eV (0.9%), a wider cell (where the site was the same) by 0.010 eV (0.5%), and more held layers by 0.007 eV (0.4%), where the percentages are of those energies' mean size.", "method": "Plane-wave PAW DFT in our DFT code. rev-vdW-DF2 made the structures and vibrations, from starts that learned potentials proposed, and r²SCAN+rVV10, optB88-vdW and RPBE are single points on those structures. optB88-vdW is close kin to rev-vdW-DF2, so their agreement shows little. RPBE has no dispersion, so it binds large fragments too weakly, to the slab and to each other. A star marks what is adsorbed. Energies are electronic, with no zero-point energy unless they say so. PET-MAD ran with D3 dispersion. The slab is Mo66, with its lowest 30 atoms held, in a cell of 1.11 nm² by 25 Å, with a dipole correction. Its k-mesh is 2×2 shifted for structures and 3×3 for energies, which are extrapolated from a Gaussian smearing of 0.2 eV. Each energy had a search for lower electronic states. rev-vdW-DF2's also tested for a magnet, and the other methods have spin only where it found one. In a bond or a structure the slab's atoms are marked (s) and the layer's (l), and z is from the slab's highest atom under the layer alone. Atoms count as bonded within 1.22 times the sum of their covalent radii plus 0.1 Å, and hollows of different stacking aren't told apart. Wavenumbers are with the slab held still, so by the reduced mass the stretch of a bond to one of its atoms is too low, by up to about half where that atom is much the lighter. The layer is held still too, so the stretch of a heavy atom's bond to one of its light atoms can be several times too low. The layer's copies are spectators, and whatever the equation names is added to them. Every structure has that same count, which stay whole on the slab but are arranged anew, and its energy is taken against the layer alone, as its own search arranged it, which needn't be the lowest way. What is added can squeeze the spectators into the rest of a small cell, which can cost more than on a wide face at this coverage. Only a metal atom that is added, bare or in a complex, may bond to spectators, and not if one of its ligands is their like. Any other bond to one counts as another species, and so as another step. Whether such a layer would form, or last at a process's temperature, isn't tested here.", "the_layer_alone_in_rev-vdW-DF2": {"copies_by_their_bonds": {"N to 3 Mo": 6, "N to 4 Mo": 6, "N to 2 Mo": 2}}, "known_errors": ["Against 9 binding energies of H, O and small molecules on Ru, Rh and Ir, derived from measurements, the mean absolute error was 0.33 eV (29% of the mean size) in rev-vdW-DF2, 0.49 (43%) in r²SCAN+rVV10, 0.33 (29%) in optB88-vdW and 0.29 (25%) in RPBE. In rev-vdW-DF2, all of them were too strong. RPBE's error is mostly that of NH₃ and two alkanes, which it binds too weakly or not at all. In rev-vdW-DF2, 7 differences between them of over 0.2 eV (0.61 on average) were 25% off, and 100% had the right sign. So rev-vdW-DF2 missed our pass mark (0.2 eV and 25%, with differences under 50% off and 85% right in sign). Trends between faces are barely tested. No measured case had a halogen, a precursor or a large ligand, or was on Mo or a compound.", "That check is of clean faces. Among spectators only two values were checked, water's binding among O on Ru and CO's barrier to burning among O on Rh (with 0.44 of a layer, against the measured 0.5), and the mean absolute error was 0.18 eV (20% of the mean size) in rev-vdW-DF2, 0.33 (37%) in r²SCAN+rVV10, 0.18 (21%) in optB88-vdW and 0.27 (30%) in RPBE. These are too few for a pass.", "A lower arrangement may exist. A fragment that is no step's reactant has seldom had such a start.", "Of 161 random states and tops on covered faces, a search twice as long from another seed found one lower by over 0.1 eV for 29 (18%), by 1.12 eV at most, and only a higher one for 25. It found one for 1 of the 2 that had none.", "In 14 random cases with no spin in the narrower cells, VASP's r²SCAN+rVV10 gave the saddles' heights over their two ends within 0.008 eV of this program's on average (1.0% of their mean size), and 0.04 eV at worst."], "search": "The learned potential PET-MAD relaxed 68 starts, and then 32 changes to the lowest. Some were set aside, as a spectator broke up (12 starts); two spectators came within bonding distance (1 start). Another learned potential relaxed the lowest again. DFT relaxed 4 of the proposed structures. The given state is from one that was taken from the path of a step.", "reaction": "NH3(g) → NH2* + 0.5 H2(g)", "its_energy_eV": {"covered": {"rev-vdW-DF2": -1.58, "r²SCAN+rVV10": -1.75, "optB88-vdW": -1.61, "RPBE": -1.04, "range": "0.71 eV, 47% of their mean size (0.17 eV without RPBE)", "signs": "agree"}, "clean": {"rev-vdW-DF2": -1.72, "r²SCAN+rVV10": -1.87, "optB88-vdW": -1.75, "RPBE": -1.31}}, "rise_from_the_clean_face_eV": {"rev-vdW-DF2": 0.15, "r²SCAN+rVV10": 0.11, "optB88-vdW": 0.14, "RPBE": 0.27, "range": "0.16 eV, 96% of their mean size (0.04 eV without RPBE)", "signs": "agree"}, "in_rev-vdW-DF2": {"bonded": "N to 2 Mo", "bonded_on_the_clean_face": "N to 2 Mo", "bonds_to_the_slab_Å": {"N1–Mo(s)": [2.17, 2.17]}, "own_bonds_Å": {"N1–H2": 1.02, "N1–H3": 1.02}, "bader_charge_e": -0.49, "bader_charges_e": {"N1": -1.15, "H2": 0.33, "H3": 0.32}, "work_function_eV": {"the_layer_alone": 3.3, "with_it": 3.12}, "wavenumbers_cm-1": "263 332 450 613 675 700 1497 3348 3439", "to_the_nearest_spectators_Å": ["N1–N(l) 2.75", "N1–N(l) 2.80", "N1–N(l) 2.86"], "structure_Å": "N1 0.00 0.00 1.56; H2 -0.48 -0.51 2.30; H3 0.64 0.67 2.00; Mo(s) 0.79 -1.20 -0.07; Mo(s) -1.28 0.74 -0.04; N(l) -0.67 -2.49 0.58; N(l) 2.19 0.35 -0.16; N(l) 0.20 2.26 -0.18"}, "run_times": ["a search for a fragment's layers with the learned potential PET-MAD (114 atoms): 2,376 s on 16 vCPUs (AMD EPYC).", "anneals by molecular dynamics, and relaxations with a learned potential, and not DFT (94 atoms): 99 s on one shared H100.", "relaxations with a learned potential, and not DFT, 2 runs (94 to 97 atoms): 1 s each on one shared H100.", "rev-vdW-DF2 relaxation of a slab in our DFT code, 8 runs (94 to 97 atoms): 73 to 235 s each on 16 vCPUs (AMD EPYC).", "rev-vdW-DF2 single point on a slab in our DFT code, with a search for lower electronic states, 3 runs (94 to 97 atoms): 27 to 463 s each on 16 vCPUs (AMD EPYC).", "a search for a fragment's poses with the learned potential PET-MAD (69 atoms): 84 s on 16 vCPUs (AMD EPYC).", "a search for a fragment's poses among spectators with the learned potential PET-MAD (97 atoms): 390 s on 16 vCPUs (Intel Xeon).", "r²SCAN+rVV10 single point on a slab in our DFT code, with a search for lower electronic states, 2 runs (94 to 97 atoms): 222 to 250 s each on 16 vCPUs (AMD EPYC).", "optB88-vdW single point on a slab in our DFT code, with a search for lower electronic states, 2 runs (94 to 97 atoms): 75 to 79 s each on 16 vCPUs (AMD EPYC).", "RPBE single point on a slab in our DFT code, with a search for lower electronic states, 2 runs (94 to 97 atoms): 61 to 77 s each on 16 vCPUs (AMD EPYC, Intel Xeon).", "rev-vdW-DF2 force constants of an adsorbate by finite differences in our DFT code (97 atoms): 279 s on 16 vCPUs (AMD EPYC)."]}